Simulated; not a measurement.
{"title": "On GaN(0001), with three F for every four top Ga atoms, one Ga atom takes 3 OCH₃ in exchange for the surface's halide", "sort": "ligand exchange", "process": "A model of a step in thermal atomic layer etching. Materials and reagents are varied systematically, so this pair needn't be a known or workable etch.", "surface": "GaN(0001), with three F for every four top Ga atoms. The reacting atom is one of the top Ga atoms, chosen for its bonds to F. It starts with 3 N and 3 F as neighbours, of which no F is terminal.", "notation": "Each energy is that of its equation's right side less the left, so it's negative where energy is released. What isn't in square brackets is a gas.", "series": [{"series": "On fluorides and fluorinated surfaces, a metal atom takes 3 OCH₃ in exchange for the surface's halide", "what_changes": "the surface", "here": "GaN(0001), with three F for every four top Ga atoms"}, {"series": "On GaN(0001), with three F for every four top Ga atoms, one Ga atom takes 3 of an anionic ligand in exchange for the surface's halide", "what_changes": "the ligand", "here": "OCH₃"}, {"series": "On GaN(0001), with three F for every four top Ga atoms, one Ga atom takes one OCH₃ after another", "what_changes": "their number", "here": 3}, {"series": "On fluorides and fluorinated surfaces, a metal atom takes as many OCH₃ as its valence", "what_changes": "the surface", "here": "GaN(0001), with three F for every four top Ga atoms"}], "method": {"slab": "The slab was cut from the bulk crystal, with 4 bilayers, and H on three in four of the back's N atoms, which fills its bands. The lowest 2 bilayers and those H are held. A search with a learned potential then led to a lower form of its top, which DFT confirmed and relaxed. For this record DFT relaxed all but the 76 held atoms of the slab's 152 (Ga₆₄N₆₄H₁₂F₁₂), in a periodic cell of 12.71 by 12.71 Å at 120° (1.40 nm²) that is 30 Å high.", "dft": "Plane-wave PAW DFT in our DFT code, with a cutoff of 570 eV (around which the plane waves fade out), the Γ point alone, Gaussian smearing of 0.02 eV and a dipole correction. Each gas is one molecule in a box, at the same cutoff. Structures were converged on r²SCAN+rVV10's own forces, to 0.03 eV/Å unless a doubt says otherwise, by our optimiser, in which a learned potential only chooses the next point. Each energy is then a single point with a search for lower electronic states, magnetic ones included. The values in HSE06-D3(BJ), rev-vdW-DF2, RPBE and ωB97M-V are such single points on r²SCAN+rVV10's structures, and not those methods' own minima or saddles. RPBE has no dispersion term, so can put a state that dispersion binds, as it does a large adsorbed molecule, far too high.", "search": "Each changed surface was searched with the potential PET-MAD-S 1.6, learned from r²SCAN without spin, with D3(BJ) added, in 432 relaxations from random starts, short hot dynamics, ligands placed anew and hops of anions. Only forms in which every ligand is whole and bonded to the reacting atom, and no other metal atom has moved by over 1.6 Å, were counted. Those counts include a deeper search, from new starts and with more moves of anions, for the surface with 2 OCH₃ on its Ga atom and 2 F fewer and the surface with 3 OCH₃ on its Ga atom and 3 F fewer. Molecules' shapes and spins were searched with the learned potential OrbMol-v2. DFT relaxed the lowest one or few of each, and its own lowest is given. A lower form may exist."}, "known_errors": ["This sort missed our check against the temperatures at which chlorosilanes and TiCl₄ begin to etch fluoride powders, which tests only an order. Over 17 cases, the energy of an atom's whole removal from one flat face in r²SCAN+rVV10 put 28 of 38 like pairs (74%) in the measured order, where the mark was 75% and chance gives 50%. Those cases rest on seven slabs, and no other ligand or sort of surface was tested.", "A search with twice the effort and another seed led DFT to a form of one of the changed surfaces over 0.1 eV lower in 11 of 46 repeated cases (by up to 1.33 eV). Those repeats were made without any deeper search. On halides, slabs with 1.5 to 2.1 times the atoms changed 12 cases' energies by 0.076 eV on average (2.1% of their mean size), and by at most 0.22. VASP, on the same structures and where it found the same total moments, changed 26 cases' energies by 0.035 eV on average (1.3% of their mean size), and by at most 0.18. A finer k-mesh changed 24 cases' energies by 0.007 eV on average (0.2% of their mean size), and by at most 0.08.", "With two or more ligands on the atom, one search alone can miss a far lower form. ", "Molecules and crystals passed our check of the changes between like cases, against measured or tabulated enthalpies, which include the vibrations that these energies lack. r²SCAN+rVV10's mean errors, with their shares of the enthalpies' mean size, were 0.17 eV (5%) for 19 sublimations of halides, 0.10 eV (9%) for 13 gaseous dimers and adducts, 0.31 eV (33%) for 9 gas reactions that each exchange two to four F for Cl (half of it from InF₃ alone) and 0.33 eV (35%) for 4 reactions that form gaseous acetylacetonates. In the first two groups its values mostly lie above the enthalpies. On r²SCAN+rVV10's structures the four shares were 4, 8, 50 and 52% in HSE06-D3(BJ); 11, 10, 39 and 46% in rev-vdW-DF2; 43, 42, 41 and 53% in RPBE; 4, 5, 35 and 24% in ωB97M-V.", "Energies are electronic ones, extrapolated to no smearing, with no zero-point, thermal or entropy terms and no spin–orbit coupling. They hold for this slab and coverage, and the slab's size wasn't varied for this case.", "These are differences between minima. No barrier was calculated, nor any decomposition of the ligands, and each gas is the one written molecule, though some would condense or form larger ones."], "doubts": ["The slab is undoped, so the field of the crystal's spontaneous polarisation isn't screened by carriers."], "values": [{"quantity": "energy to take up the last ligand from its acid", "definition": "[the surface with 2 OCH₃ on its Ga atom and 2 F fewer] + CH₃OH → [the surface with 3 OCH₃ on its Ga atom and 3 F fewer] + HF", "eV": {"r²SCAN+rVV10": 0.0, "HSE06-D3(BJ)": -0.1, "rev-vdW-DF2": -0.1, "RPBE": 0.21, "ωB97M-V": -0.03}, "agreement": "The 4 methods with dispersion span 0.10 eV."}, {"quantity": "energy to take up the last ligand from another reagent", "definition": "[the surface with 2 OCH₃ on its Ga atom and 2 F fewer] + Si(CH₃)₃(OCH₃) → [the surface with 3 OCH₃ on its Ga atom and 3 F fewer] + SiF(CH₃)₃", "eV": {"r²SCAN+rVV10": -0.55, "HSE06-D3(BJ)": -0.61, "rev-vdW-DF2": -0.61, "RPBE": -0.41, "ωB97M-V": -0.55}, "agreement": "The 4 methods with dispersion agree on the sign, and span 0.06 eV, or 11% of r²SCAN+rVV10's value. RPBE, without dispersion, has the same sign as r²SCAN+rVV10."}], "notes": ["With 2 OCH₃, 1 of the surface's own F has gone to a new site, and that state's energy includes this, on which the methods can differ much.", "In the search for the surface with 3 OCH₃ on its Ga atom and 3 F fewer, the learned potential met a form 0.69 eV below its own lowest, in which a ligand broke up or bonded to another atom than a metal's, and which DFT didn't calculate. That form was passed over, so the state may be metastable.", "With 3 OCH₃, 1 of the surface's own F has gone to a new site, and that state's energy includes this, on which the methods can differ much."], "states": {"about": "All of these are r²SCAN+rVV10's, unless a key names another method. An atom's number is its place in the cell, and a bonded neighbour is any atom within about 1.3 times the sum of the covalent radii. A slab's gap and edges are those of the whole thin slab at its k-points, surface states and underside included, so they aren't the material's own. The dipole is the whole cell's, and is positive where its positive end is on top. Numbers differ from state to state. Positions are those of the reacting atom, its ligands and their bonded neighbours, or of the atoms around a vacancy, with the vacuum along +z.", "each": [{"state": "the starting surface", "formula": "Ga₆₄N₆₄H₁₂F₁₂", "bonded_neighbours_Å": {"Ga127": "N107 1.98, N111 1.98, N100 1.99, F144 2.08, F147 2.12, F151 2.23"}, "bonds_that_tie_it_to_the_surface_Å": {"Ga127": [1.98, 1.98, 1.99, 2.08, 2.12, 2.23]}, "bader_charges_e": {"Ga127": 1.9}, "gap_eV": {"r²SCAN+rVV10": 2.46, "HSE06-D3(BJ)": 3.31}, "band_edges_from_the_vacuum_eV": {"r²SCAN+rVV10": {"highest_filled": -8.17, "lowest_empty": -5.71}, "HSE06-D3(BJ)": {"highest_filled": -8.77, "lowest_empty": -5.46}}, "dipole_e_Å": -3.0, "positions_Å": "N100 4.76 9.99 14.63; N107 3.06 7.34 14.71; N111 1.66 10.11 14.63; Ga127 3.17 9.15 15.49; F144 3.44 10.85 16.66; F147 4.53 8.06 16.69; F151 1.40 8.51 16.68"}, {"state": "the surface with 2 OCH₃ on its Ga atom and 2 F fewer", "formula": "Ga₆₄C₂H₁₈N₆₄O₂F₁₀", "other_starts_relaxed_by_dft_lie_higher_by_eV": [0.0, 0.0], "bonded_neighbours_Å": {"Ga127": "N107 1.97, N111 1.97, N100 1.97, F146 2.00, O156 2.26"}, "bonds_that_tie_it_to_the_surface_Å": {"Ga127": [1.97, 1.97, 1.97, 2.0]}, "ligands'_bonds_to_metal_atoms_Å": ["OCH₃: O151–Ga120 2.08, O151–Ga121 2.07, O151–Ga127 2.39", "OCH₃: O156–Ga115 2.16, O156–Ga117 2.06, O156–Ga127 2.26"], "rise_from_its_starting_place_Å": -0.04, "bader_charges_e": {"Ga127": 1.86, "O151": -1.21, "O156": -1.21, "sum over the ligands": -1.22}, "gap_eV": {"r²SCAN+rVV10": 2.44, "HSE06-D3(BJ)": 3.29}, "dipole_e_Å": -2.53}, {"state": "the surface with 3 OCH₃ on its Ga atom and 3 F fewer", "formula": "Ga₆₄C₃H₂₁N₆₄O₃F₉", "other_starts_relaxed_by_dft_lie_higher_by_eV": [0.0, 0.0, 0.0], "bonded_neighbours_Å": {"Ga127": "N107 1.98, N111 1.98, N100 1.98, O155 2.25, O160 2.25, O150 2.27"}, "bonds_that_tie_it_to_the_surface_Å": {"Ga127": [1.98, 1.98, 1.98]}, "ligands'_bonds_to_metal_atoms_Å": ["OCH₃: O150–Ga120 2.06, O150–Ga121 2.23, O150–Ga127 2.27", "OCH₃: O155–Ga115 2.06, O155–Ga117 2.25, O155–Ga127 2.25", "OCH₃: O160–Ga116 2.25, O160–Ga123 2.05, O160–Ga127 2.25"], "rise_from_its_starting_place_Å": 0.01, "bader_charges_e": {"Ga127": 1.82, "O150": -1.21, "O155": -1.21, "O160": -1.21, "sum over the ligands": -1.87}, "gap_eV": {"r²SCAN+rVV10": 2.44, "HSE06-D3(BJ)": 3.3}, "band_edges_from_the_vacuum_eV": {"r²SCAN+rVV10": {"highest_filled": -7.26, "lowest_empty": -4.82}, "HSE06-D3(BJ)": {"highest_filled": -7.86, "lowest_empty": -4.57}}, "dipole_e_Å": -2.29, "positions_Å": "N100 4.73 10.05 14.66; N107 3.16 7.38 14.66; N111 1.63 10.08 14.65; Ga115 0.15 9.09 15.33; Ga116 6.28 9.21 15.38; Ga117 1.65 6.46 15.38; Ga120 4.62 11.83 15.33; Ga121 1.60 11.85 15.38; Ga123 4.75 6.59 15.33; Ga127 3.17 9.17 15.49; O150 3.25 11.10 16.68; C151 3.35 11.35 18.10; H152 2.59 10.75 18.62; H153 4.34 11.06 18.44; H154 3.18 12.41 18.29; O155 1.48 8.29 16.68; C156 1.21 8.25 18.10; H157 0.38 7.57 18.29; H158 2.10 7.90 18.62; H159 0.95 9.25 18.44; O160 4.79 8.14 16.68; C161 4.95 7.93 18.10; H162 5.96 7.56 18.30; H163 4.22 7.20 18.44; H164 4.80 8.88 18.62"}, {"state": "CH₃OH", "formula": "CH₄O", "bonded_neighbours_Å": {"H1": "O2 0.96"}, "bader_charges_e": {"H1": 0.56, "O2": -1.11}}, {"state": "HF", "formula": "HF", "bonded_neighbours_Å": {"H1": "F2 0.92"}, "bader_charges_e": {"H1": 0.72, "F2": -0.72}}, {"state": "Si(CH₃)₃(OCH₃)", "formula": "SiC₄H₁₂O", "bonded_neighbours_Å": {"Si1": "O14 1.65, C6 1.86, C10 1.87, C2 1.87"}, "bader_charges_e": {"Si1": 3.05, "C10": -0.73, "O14": -1.42}}, {"state": "SiF(CH₃)₃", "formula": "SiC₃H₉F", "bonded_neighbours_Å": {"Si1": "F2 1.61, C11 1.86, C3 1.86, C7 1.86"}, "bader_charges_e": {"Si1": 3.06, "F2": -0.88, "C11": -0.75}}]}, "run_times": ["r²SCAN+rVV10 relaxation in our DFT code, with the learned potential PET-MAD choosing the steps, 9 runs (152 to 164 atoms): 86 to 409 s each on 16 vCPUs (AMD EPYC, AMD EPYC 9755, Intel Xeon).", "r²SCAN+rVV10 single point in our DFT code, with a search for lower electronic states, 9 runs (152 to 164 atoms): 92 to 176 s each on 16 vCPUs (AMD EPYC, AMD EPYC 9755, Intel Xeon).", "search for low forms with the learned potential PET-MAD and D3(BJ), 6 runs (152 to 164 atoms): 1,661 to 3,338 s each on 16 vCPUs (AMD EPYC, Intel Xeon).", "rev-vdW-DF2 single point in our DFT code, with a search for lower electronic states, 3 runs (152 to 164 atoms): 68 to 170 s each on 16 vCPUs (AMD EPYC, Intel Xeon).", "RPBE single point in our DFT code, with a search for lower electronic states, 3 runs (152 to 164 atoms): 50 to 164 s each on 16 vCPUs (AMD EPYC, Intel Xeon).", "HSE06-D3(BJ) single point in our DFT code, with a search for lower electronic states (152 atoms): 371 s on 16 vCPUs (AMD EPYC).", "ωB97M-V single point in our DFT code, with a search for lower electronic states (152 atoms): 1,435 s on 16 vCPUs (Intel Xeon).", "HSE06-D3(BJ) single point in our DFT code, with a search for lower electronic states, 2 runs (160 to 164 atoms): 20 to 26 s each on one H100.", "ωB97M-V single point in our DFT code, with a search for lower electronic states, 2 runs (160 to 164 atoms): 44 to 47 s each on one H100.", "search for a molecule's low forms with the learned potential OrbMol-v2, 4 runs (2 to 18 atoms): 9 to 34 s each on 8 vCPUs (AMD EPYC, Intel Xeon).", "r²SCAN+rVV10 relaxation of a molecule in our DFT code, with the learned potential OrbMol-v2 choosing the steps, 4 runs (2 to 18 atoms): 12 to 24 s each on 16 vCPUs (AMD EPYC).", "r²SCAN+rVV10 single point of a molecule in our DFT code, with a search for lower electronic states, 4 runs (2 to 18 atoms): 32 to 57 s each on 8 vCPUs (AMD EPYC).", "rev-vdW-DF2 single point of a molecule in our DFT code, with a search for lower electronic states, 4 runs (2 to 18 atoms): 18 to 36 s each on 8 vCPUs (AMD EPYC).", "RPBE single point of a molecule in our DFT code, with a search for lower electronic states, 4 runs (2 to 18 atoms): 9 to 18 s each on 8 vCPUs (AMD EPYC).", "HSE06-D3(BJ) single point of a molecule in our DFT code, with a search for lower electronic states, 3 runs (2 to 14 atoms): 19 to 38 s each on 8 vCPUs (AMD EPYC).", "ωB97M-V single point of a molecule in our DFT code, with a search for lower electronic states, 2 runs (2 to 6 atoms): 66 to 80 s each on 8 vCPUs (AMD EPYC).", "HSE06-D3(BJ) single point of a molecule in our DFT code, with a search for lower electronic states (18 atoms): 10 s on one H200.", "ωB97M-V single point of a molecule in our DFT code, with a search for lower electronic states, 2 runs (14 to 18 atoms): 18 to 20 s each on one H200.", "a run of our DFT code that needed more memory (14 atoms): 55 s on 8 vCPUs (AMD EPYC)."]}